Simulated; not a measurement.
{"molecule": "Pt(OH)(acac)", "what": "How (acetylacetonato)(hydroxo)platinum ionises, takes up an electron and breaks into ions, in the gas", "formula": "C5H8O3Pt", "ligands": {"OH": "hydroxo", "acac": "acetylacetonato"}, "about": "Each species is calculated as one molecule in vacuum, in its lowest form found. Molecules are chosen to fill series, and some have never been made.", "series": ["The ions of M(OH)(acac), in the gas", "The ions of Pt(acac)X, in the gas", "The ions of Pt(OH)X, in the gas", "The ions of Pt(OH)₂₋ₙ(acac)ₙ, in the gas", "Ions by the loss of OH from M(OH)(acac), in the gas", "Ions by the loss of X from Pt(acac)X, in the gas", "Ions by the loss of OH from Pt(OH)X, in the gas", "Ions by the loss of acac from M(OH)(acac), in the gas", "Ions by the loss of acac from Pt(acac)X, in the gas", "Ions by the loss of X from Pt(OH)X, in the gas"], "method": {"program": "PySCF 2.15.1, with density fitting. Our own code converges most of its orbitals, by direct minimisation, moves the atoms, and does some of its sums in a faster order.", "structures": "Relaxed in ωB97X-D3(BJ) and def2-TZVP (def2-SVP on C and H past 12 atoms), with core potentials beyond Kr, and with diffuse s and p functions for an anion. Differences of its forces gave the harmonic vibrations. Hirshfeld's charges and spins rest on spherical, spin-restricted Hartree–Fock atoms in their ground configurations, with fractional fillings.", "search": "A neutral's shapes, conformers and spins were searched with the learned potential OrbMol-v2, and then with DFT. Each ion was relaxed in its likely spins, first in def2-SVP, from the neutral's structure, from forms that the potential proposed and, with up to 8 atoms, from stretched and bent ones. It's the lowest form that any start reached, even if its bonds changed. Other isomers weren't searched for, and may lie lower.", "energies": "Differences of single points on those structures, with all electrons and scalar relativity (X2C), in x2c-TZVPPall with diffuse s, p and d functions (on H, x2c-TZVPall with a diffuse s). Each electronic state is the lowest found in ωB97X-D3(BJ), and the other methods start from it. Open shells are unrestricted, and so is a singlet where that was found to lower it. The main method is ωB97M-V, whose VV10 term is added after convergence, and B2GP-PLYP is a double hybrid. Each species has the spin that is lowest in ωB97M-V, unless all three other functionals put another lower. PBE0, and r²SCAN more so, tend to spread a hole or an extra electron too widely, which makes such ions too stable. An anion counts only if it holds its electron, in ωB97M-V and at its own structure, since the energy of one that doesn't depends on the basis.", "shared_terms": "Every method's value includes the same spin–orbit shift, from two-component X2C with Boettger's screening, in a split-valence basis, with 30% exact and 70% non-collinear Slater exchange, whose spin part is scaled where a transition metal's spin would otherwise change. In tests that scaling itself lowered a state by up to 0.14 eV (2% of an ionisation energy), and which states had it isn't recorded. The shift can also miss much of a degenerate level's lowering, which matters most in small radicals of heavy metals. Adiabatic values and thresholds are for 0 K, with the same unscaled zero-point energies. Vertical ones have none. An affinity is positive where the anion lies below the neutral.", "neutrals_whose_search_was_refined_in_PBE0-D3(BJ)_in_dft": ["Pt(OH)(acac)", "Pt(acac)", "OH", "acac"]}, "checks_against_measurements": ["On 24 measured vertical ionisation energies of transition metals' compounds (d⁰ and d¹⁰ halides and oxides, metallocenes and two carbonyls), ωB97M-V is off by a mean of 0.22 eV (2.3%), which passes the limit of 5% that was set beforehand, as do its trends. It had no case like this one, so this counts as unchecked.", "On 23 measured adiabatic ionisation energies of transition metals' compounds (small oxides, carbonyls, Cp compounds and three monofluorides), ωB97M-V is off by a mean of 0.22 eV (2.9%), which passes the limit of 5% that was set beforehand, as do its trends. It had no case like this one, so this counts as unchecked.", "On 36 measured adiabatic electron affinities of transition metals' compounds (mostly oxides and carbonyls, with only two halides), ωB97M-V is off by a mean of 0.20 eV (9.8%), which passes the limit of 12% that was set beforehand, as do its trends. It had no case like this one, so this counts as unchecked.", "On 14 measured vertical detachment energies (two thirds of them of metal halides' closed-shell anions), ωB97M-V is off by a mean of 0.13 eV (2.7%), but that is too few to judge. It gave no value for 1 more. Its mean signed error is -2.0%, and its largest is 0.22 eV. Its differences between related molecules are 17% off, and 5 of the 5 that are clearly not zero have the right sign. The other methods' mean errors are PBE0-D3(BJ) 11.1% on 14, r²SCAN-D4 15.0% on 14, B2GP-PLYP-D3(BJ) 5.4% on 14, CCSD(T) 1.2% on 14.", "On 16 measured thresholds of dissociative ionisation (of halomethanes, three hydrides and three carbonyls), ωB97M-V is off by a mean of 0.25 eV (2.1%), which passes the limit of 3% that was set beforehand, as do its trends. It had no case like this one, so this counts as unchecked.", "Vertical affinities and the other thresholds have no check of their own."], "check_of_the_search": "120 of these molecules, of up to 25 atoms, were drawn at random and calculated again from other starts, with twice the search. Of 63 main-group ones, 59 kept their ionisation energies and adiabatic affinity within 0.05 eV (about 0.5% of an ionisation energy), and in 1 a value changed by over 0.2 eV or only one search found the ion. Of 57 with a transition metal, 54 kept their ionisation energies and adiabatic affinity within 0.05 eV (about 0.5% of an ionisation energy), and in none a value changed by over 0.2 eV or only one search found the ion.", "check_in_a_second_code": "Psi4 1.11 repeated ωB97M-V's single points for 56 small molecules drawn at random, from its own first guess and with no search for the electronic state. Of 99 adiabatic ionisation energies and affinities, 88 agree within 0.02 eV (about 0.2% of an ionisation energy, or 1% of an affinity), and 9 differ by over 0.1 eV. In 8 of those Psi4's total energies are the higher, as they would be if it stopped in a higher state. The median difference is 0.3 meV. ", "doubts": ["Some of these results are doubtful; see the notes after them."], "ionisation": {"vertical_ionisation_energy": {"eV": {"ωB97M-V": 8.3, "PBE0-D3(BJ)": 8.06, "r²SCAN-D4": 7.84, "B2GP-PLYP-D3(BJ)": 8.29}, "agreement": "They agree on its sign, and span 0.46 eV (6% of ωB97M-V's).", "of_which_eV": {"spin–orbit": -0.07}}, "adiabatic_ionisation_energy": {"eV": {"ωB97M-V": 7.87, "PBE0-D3(BJ)": 7.65, "r²SCAN-D4": 7.5, "B2GP-PLYP-D3(BJ)": 7.79}, "agreement": "They agree on its sign, and span 0.37 eV (5% of ωB97M-V's).", "of_which_eV": {"zero-point": 0.01, "spin–orbit": -0.01}}, "the_ion's_relaxation_from_the_neutral's_structure_in_ωB97M-V_eV": -0.5, "the_orbital_that_is_emptied_in_ωB97M-V": {"percent_on": {"Pt 5d": 52, "O 2p": 37, "Pt 6s": 7}, "rms_radius_Å": 1.6, "without_that_electron_it_is_a": "doublet"}}, "attachment": {"vertical_electron_affinity": {"eV": {"ωB97M-V": 0.94, "PBE0-D3(BJ)": 0.99, "r²SCAN-D4": 1.05, "B2GP-PLYP-D3(BJ)": 1.1}, "agreement": "They agree on its sign, and span 0.16 eV (17% of ωB97M-V's).", "of_which_eV": {"spin–orbit": -0.08}}, "adiabatic_electron_affinity": {"eV": {"ωB97M-V": 1.61, "PBE0-D3(BJ)": 1.51, "r²SCAN-D4": 1.52, "B2GP-PLYP-D3(BJ)": 1.61}, "agreement": "They agree on its sign, and span 0.10 eV (6% of ωB97M-V's).", "of_which_eV": {"zero-point": 0.08, "spin–orbit": -0.05}}, "anion's_vertical_detachment_energy": {"eV": {"ωB97M-V": 2.26, "PBE0-D3(BJ)": 2.2, "r²SCAN-D4": 2.15, "B2GP-PLYP-D3(BJ)": 2.47}, "agreement": "They agree on its sign, and span 0.32 eV (14% of ωB97M-V's).", "of_which_eV": {"spin–orbit": -0.16}}, "the_ion's_relaxation_from_the_neutral's_structure_in_ωB97M-V_eV": -0.57, "the_extra_electron's_orbital_in_the_relaxed_anion_in_ωB97M-V": {"percent_on": {"Pt 5d": 47, "Pt 6s": 27, "O 2p": 19}, "rms_radius_Å": 1.7, "without_that_electron_it_is_a": "singlet"}}, "breaking": {"a_threshold_is": "The least energy that an electron has to bring, for two parts at rest in their lowest forms. An ion can appear later than that, since no barrier or rate of breaking is calculated, and attachment happens only at the molecule's resonances, which aren't calculated either. A negative threshold means that the step gives out energy. To break a bond into neutrals or an ion pair, an electron usually has to excite the molecule first, which can take several eV more than the energy given. Only the breaks that are listed were calculated, and another, such as one within a ligand or the loss of H2 or HX, may need less.", "breaks": [{"parts": [{"species": "Pt(acac)", "name": "(acetylacetonato)platinum", "spins": {"Pt(acac)": "doublet", "Pt(acac)⁺": "singlet", "Pt(acac)⁻": "triplet"}, "in_ωB97M-V_eV": {"adiabatic ionisation energy": 7.06, "adiabatic electron affinity": 1.09}}, {"species": "OH", "name": "hydroxyl radical", "spins": {"OH": "doublet", "OH⁺": "triplet", "OH⁻": "singlet"}, "in_ωB97M-V_eV": {"adiabatic ionisation energy": 12.98, "adiabatic electron affinity": 1.7}}], "thresholds": [{"bond dissociation energy at 0 K": "Pt(OH)(acac) → Pt(acac) + OH", "eV": {"ωB97M-V": 3.54, "PBE0-D3(BJ)": 3.58, "r²SCAN-D4": 3.78, "B2GP-PLYP-D3(BJ)": 3.61}, "agreement": "They agree on its sign, and span 0.24 eV (7% of ωB97M-V's).", "of_which_eV": {"zero-point": -0.17, "spin–orbit": 0.13}}, {"dissociative ionisation": "e⁻ + Pt(OH)(acac) → Pt(acac)⁺ + OH + 2 e⁻", "eV": {"ωB97M-V": 10.6, "PBE0-D3(BJ)": 10.51, "r²SCAN-D4": 10.6, "B2GP-PLYP-D3(BJ)": 10.59}, "agreement": "They agree on its sign, and span 0.09 eV (1% of ωB97M-V's).", "of_which_eV": {"zero-point": -0.14, "spin–orbit": 0.02}, "dissociation_energy_of_Pt(OH)(acac)⁺_into_these_in_ωB97M-V_eV": 2.73}, {"dissociative ionisation": "e⁻ + Pt(OH)(acac) → Pt(acac) + OH⁺ + 2 e⁻", "eV": {"ωB97M-V": 16.52, "PBE0-D3(BJ)": 16.53, "r²SCAN-D4": 16.77, "B2GP-PLYP-D3(BJ)": 16.54}, "agreement": "They agree on its sign, and span 0.25 eV (2% of ωB97M-V's).", "of_which_eV": {"zero-point": -0.21, "spin–orbit": 0.13}, "dissociation_energy_of_Pt(OH)(acac)⁺_into_these_in_ωB97M-V_eV": 8.65}, {"dissociative attachment": "e⁻ + Pt(OH)(acac) → Pt(acac)⁻ + OH", "eV": {"ωB97M-V": 2.46, "PBE0-D3(BJ)": 2.43, "r²SCAN-D4": 2.45, "B2GP-PLYP-D3(BJ)": 2.43}, "agreement": "They agree on its sign, and span 0.03 eV (1% of ωB97M-V's).", "of_which_eV": {"zero-point": -0.21, "spin–orbit": 0.07}, "dissociation_energy_of_Pt(OH)(acac)⁻_into_these_in_ωB97M-V_eV": 4.07}, {"dissociative attachment": "e⁻ + Pt(OH)(acac) → Pt(acac) + OH⁻", "eV": {"ωB97M-V": 1.84, "PBE0-D3(BJ)": 2.0, "r²SCAN-D4": 2.17, "B2GP-PLYP-D3(BJ)": 1.87}, "agreement": "They agree on its sign, and span 0.33 eV (18% of ωB97M-V's).", "of_which_eV": {"zero-point": -0.17, "spin–orbit": 0.13}, "dissociation_energy_of_Pt(OH)(acac)⁻_into_these_in_ωB97M-V_eV": 3.45}, {"ion pair": "e⁻ + Pt(OH)(acac) → Pt(acac)⁺ + OH⁻ + e⁻", "eV": {"ωB97M-V": 8.9, "PBE0-D3(BJ)": 8.93, "r²SCAN-D4": 8.99, "B2GP-PLYP-D3(BJ)": 8.85}, "agreement": "They agree on its sign, and span 0.14 eV (2% of ωB97M-V's).", "of_which_eV": {"zero-point": -0.14, "spin–orbit": 0.02}}]}, {"parts": [{"species": "Pt(OH)", "name": "hydroxoplatinum", "spins": {"Pt(OH)": "doublet", "Pt(OH)⁺": "triplet", "Pt(OH)⁻": "singlet"}, "in_ωB97M-V_eV": {"adiabatic ionisation energy": 9.07, "adiabatic electron affinity": 1.7}}, {"species": "acac", "name": "the neutral radical of the acetylacetonato ligand", "spins": {"acac": "doublet", "acac⁺": "singlet", "acac⁻": "singlet"}, "in_ωB97M-V_eV": {"adiabatic ionisation energy, to acac⁺ (rearranged)": 8.28, "adiabatic electron affinity": 2.71}, "notes": ["acac⁺ has 1 new O–C contact at a bonding distance (1.54 Å).", "In the search's def2-SVP, the lowest form with the neutral's bonds is a triplet 1.3 eV higher, which may not be a minimum."]}], "thresholds": [{"bond dissociation energy at 0 K": "Pt(OH)(acac) → Pt(OH) + acac", "eV": {"ωB97M-V": 3.42, "PBE0-D3(BJ)": 3.46, "r²SCAN-D4": 3.58, "B2GP-PLYP-D3(BJ)": 3.58}, "agreement": "They agree on its sign, and span 0.16 eV (5% of ωB97M-V's).", "of_which_eV": {"zero-point": -0.17, "spin–orbit": -0.08}}, {"dissociative ionisation": "e⁻ + Pt(OH)(acac) → Pt(OH)⁺ + acac + 2 e⁻", "eV": {"ωB97M-V": 12.49, "PBE0-D3(BJ)": 12.61, "r²SCAN-D4": 12.88, "B2GP-PLYP-D3(BJ)": 12.85}, "agreement": "They agree on its sign, and span 0.39 eV (3% of ωB97M-V's).", "of_which_eV": {"zero-point": -0.17, "spin–orbit": -0.05}, "dissociation_energy_of_Pt(OH)(acac)⁺_into_these_in_ωB97M-V_eV": 4.62}, {"dissociative ionisation": "e⁻ + Pt(OH)(acac) → Pt(OH) + acac⁺ (rearranged) + 2 e⁻", "eV": {"ωB97M-V": 11.7, "PBE0-D3(BJ)": 11.83, "r²SCAN-D4": 12.0, "B2GP-PLYP-D3(BJ)": 11.9}, "agreement": "They agree on its sign, and span 0.30 eV (3% of ωB97M-V's).", "of_which_eV": {"zero-point": -0.14, "spin–orbit": -0.08}, "dissociation_energy_of_Pt(OH)(acac)⁺_into_these_in_ωB97M-V_eV": 3.83}, {"dissociative attachment": "e⁻ + Pt(OH)(acac) → Pt(OH)⁻ + acac", "eV": {"ωB97M-V": 1.72, "PBE0-D3(BJ)": 1.72, "r²SCAN-D4": 1.82, "B2GP-PLYP-D3(BJ)": 1.67}, "agreement": "They agree on its sign, and span 0.15 eV (9% of ωB97M-V's).", "of_which_eV": {"zero-point": -0.17, "spin–orbit": 0.05}, "dissociation_energy_of_Pt(OH)(acac)⁻_into_these_in_ωB97M-V_eV": 3.33}, {"dissociative attachment": "e⁻ + Pt(OH)(acac) → Pt(OH) + acac⁻", "eV": {"ωB97M-V": 0.7, "PBE0-D3(BJ)": 0.78, "r²SCAN-D4": 0.87, "B2GP-PLYP-D3(BJ)": 0.77}, "agreement": "They agree on its sign, and span 0.17 eV (24% of ωB97M-V's).", "of_which_eV": {"zero-point": -0.16, "spin–orbit": -0.08}, "dissociation_energy_of_Pt(OH)(acac)⁻_into_these_in_ωB97M-V_eV": 2.32}, {"ion pair": "e⁻ + Pt(OH)(acac) → Pt(OH)⁺ + acac⁻ + e⁻", "eV": {"ωB97M-V": 9.78, "PBE0-D3(BJ)": 9.93, "r²SCAN-D4": 10.18, "B2GP-PLYP-D3(BJ)": 10.04}, "agreement": "They agree on its sign, and span 0.40 eV (4% of ωB97M-V's).", "of_which_eV": {"zero-point": -0.16, "spin–orbit": -0.05}}]}], "notes": ["In ωB97M-V the lowest dissociative ionisation here is e⁻ + Pt(OH)(acac) → Pt(acac)⁺ + OH + 2 e⁻, at 10.60 eV. It's the lowest in the other methods too.", "In ωB97M-V the lowest dissociative attachment here is e⁻ + Pt(OH)(acac) → Pt(OH) + acac⁻, at 0.70 eV. It's the lowest in the other methods too."]}, "structures": [{"species": "Pt(OH)(acac)", "spin": "singlet", "in_ωB97X-D3(BJ)": {"parts": [{"part": "Pt", "count": 1, "Hirshfeld_charge_e": 0.37}, {"part": "OH", "count": 1, "distances_Å": {"Pt–O": 1.918}, "Hirshfeld_charge_e": -0.26}, {"part": "acac", "count": 1, "distances_Å": {"Pt–O": [1.949, 2.018]}, "Hirshfeld_charge_e": -0.1}], "angles_degrees": {"O–Pt–O": [92, 104, 163]}, "zero_point_energy_eV": 3.479, "atoms_Å": "Pt 0.000 0.000 0.000; O -0.545 0.108 1.836; H -1.345 -0.409 1.999; C 1.667 -0.424 -3.948; C 0.748 0.044 -2.849; O 1.013 -0.411 -1.697; C -0.312 0.927 -3.144; C -1.212 1.427 -2.206; C -2.303 2.378 -2.624; O -1.239 1.170 -0.946; H 1.387 -0.017 -4.927; H 2.697 -0.122 -3.705; H 1.648 -1.524 -3.987; H -0.435 1.246 -4.178; H -3.279 1.953 -2.346; H -2.282 2.576 -3.704; H -2.187 3.324 -2.075"}}, {"species": "Pt(OH)(acac)⁺", "spin": "doublet", "⟨S²⟩_in_ωB97M-V": 0.76, "spins_relaxed": ["doublet", "quartet"], "starts_relaxed": {"by the learned potential": 32, "by DFT": 4}, "in_ωB97X-D3(BJ)": {"parts": [{"part": "Pt", "count": 1, "Hirshfeld_charge_e": 0.73, "Hirshfeld_spin": 0.51}, {"part": "OH", "count": 1, "distances_Å": {"Pt–O": 1.854}, "Hirshfeld_charge_e": -0.01, "Hirshfeld_spin": 0.39}, {"part": "acac", "count": 1, "distances_Å": {"Pt–O": [1.927, 1.929]}, "Hirshfeld_charge_e": 0.28, "Hirshfeld_spin": 0.09}], "angles_degrees": {"O–Pt–O": [93, 96, 171]}, "zero_point_energy_eV": 3.486, "atoms_Å": "Pt 0.000 0.000 0.000; O -0.760 0.134 1.686; H -1.538 0.712 1.789; C 1.645 -0.208 -3.876; C 0.719 0.202 -2.780; O 0.987 -0.322 -1.624; C -0.345 1.085 -3.004; C -1.260 1.531 -2.050; C -2.362 2.482 -2.405; O -1.282 1.206 -0.790; H 1.376 0.249 -4.836; H 2.672 0.080 -3.602; H 1.628 -1.306 -3.967; H -0.473 1.461 -4.018; H -3.331 2.032 -2.137; H -2.350 2.728 -3.473; H -2.248 3.403 -1.812"}}, {"species": "Pt(OH)(acac)⁻", "spin": "doublet", "⟨S²⟩_in_ωB97M-V": 0.75, "spins_relaxed": ["doublet", "quartet"], "starts_relaxed": {"by the learned potential": 28, "by DFT": 3}, "in_ωB97X-D3(BJ)": {"parts": [{"part": "Pt", "count": 1, "Hirshfeld_charge_e": 0.0, "Hirshfeld_spin": 0.83}, {"part": "OH", "count": 1, "distances_Å": {"Pt–O": 1.99}, "Hirshfeld_charge_e": -0.42, "Hirshfeld_spin": 0.06}, {"part": "acac", "count": 1, "distances_Å": {"Pt–O": [2.082, 2.298]}, "Hirshfeld_charge_e": -0.58, "Hirshfeld_spin": 0.11}], "angles_degrees": {"O–Pt–O": [85, 106, 169]}, "zero_point_energy_eV": 3.398, "atoms_Å": "Pt 0.000 0.000 0.000; O -0.549 0.095 1.910; H -1.365 -0.415 1.974; C 1.509 -0.292 -4.111; C 0.603 0.172 -2.978; O 0.900 -0.311 -1.851; C -0.442 1.065 -3.289; C -1.378 1.608 -2.368; C -2.431 2.570 -2.914; O -1.437 1.384 -1.139; H 1.229 0.139 -5.083; H 2.549 -0.013 -3.876; H 1.469 -1.391 -4.176; H -0.536 1.371 -4.333; H -3.431 2.171 -2.684; H -2.344 2.731 -3.999; H -2.333 3.536 -2.394"}}], "notes_on_the_results": {"doubts": ["In the reference determinant of B2GP-PLYP-D3(BJ), Pt(OH)(acac) at the anion's structure is a mixture of spins (⟨S²⟩ is 0.46, against 0.00 for a pure singlet), which makes B2GP-PLYP-D3(BJ) less sure."]}, "run_times": ["ωB97X-D3(BJ) relaxations of a neutral species, with its vibrations, and its single points in four functionals and with spin–orbit coupling, and its ions at that structure, its Hartree–Fock orbitals and its dipole in small fields, in PySCF, 3 runs (14 to 17 atoms): 653 to 1,969 s each on 8 vCPUs (AMD EPYC).", "search over the ions' shapes, conformers and spins, with the learned potential OrbMol-v2, 4 runs (3 to 17 atoms): 15 to 151 s each on 4 vCPUs (AMD EPYC).", "ωB97X-D3(BJ) relaxations of a cation, with its vibrations, and its single points in four functionals and with spin–orbit coupling, in PySCF, 3 runs (14 to 17 atoms): 431 to 2,076 s each on 8 vCPUs (AMD EPYC, Intel Xeon).", "ωB97X-D3(BJ) relaxations of an anion, with its vibrations, and its single points in four functionals and with spin–orbit coupling, in PySCF, 3 runs (14 to 17 atoms): 517 to 3,022 s each on 8 vCPUs (AMD EPYC, Intel Xeon).", "ωB97X-D3(BJ) relaxations of a neutral species, with its vibrations, and its single points in four functionals and with spin–orbit coupling, and its ions at that structure, its Hartree–Fock orbitals and its dipole in small fields, in PySCF, 2 runs (2 to 3 atoms): 21 to 431 s each on 4 vCPUs (AMD EPYC).", "ωB97X-D3(BJ) relaxations of a cation, with its vibrations, and its single points in four functionals and with spin–orbit coupling, in PySCF, 2 runs (2 to 3 atoms): 16 to 233 s each on 4 vCPUs (AMD EPYC).", "ωB97X-D3(BJ) relaxations of an anion, with its vibrations, and its single points in four functionals and with spin–orbit coupling, in PySCF, 2 runs (2 to 3 atoms): 16 to 276 s each on 4 vCPUs (AMD EPYC).", "search over shapes, conformers and spins, with the learned potential OrbMol-v2 (3 atoms): 11 s on 4 vCPUs (AMD EPYC).", "a repeat of two charges' ωB97M-V single points, for the orbital between them, in PySCF (17 atoms): 185 s on 8 vCPUs (AMD EPYC)."]}